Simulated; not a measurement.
{"formula": "Tl3RuBr6", "space_group": "P2_1/c", "property": "electric field gradients and quadrupole couplings", "method": {"name": "r²SCAN+rVV10", "program": "dft", "known_error": "In our tests on 74 crystals, none a known magnet or with a U, 83 quadrupole couplings lay typically 10% from the measured ones, but small ones can be far off, and in four salts with nearly degenerate d orbitals Fe's Mössbauer splittings were mostly 1.6 to 3 times too large."}, "notes": ["The gradients are for atoms at rest. Vzz is the tensor's principal value of largest size. A coupling is the size of eQVzz/h, for the isotope's tabulated quadrupole moment Q (Stone, IAEA, INDC(NDS)-0833, 2021). A site's number counts its element's sites in the structure's order.", "Spin–orbit coupling is left out, which can move the gradients at and beside Tl. In our tests it moved some heavy elements' by next to nothing, and Bi's in Bi₂Se₃ by over half.", "We haven't compared a gradient at Tl1 and Tl2 with measurement, so the known error doesn't cover it.", "The gradients are those of the magnetic state, whose order, uneven filling of the orbitals or slight distortion can give a site a gradient or an asymmetry that the structure's symmetry forbids. Where it makes a site's atoms differ, the largest is given. An NQR line leaves out the hyperfine field of that order, which would split it.", "The remaining notes are on the crystal's structure and ground state.", "Without a U, the gap in r²SCAN+rVV10 of a compound with moments on an open d shell can be several times too narrow.", "The magnetic orders were compared without spin–orbit coupling, which is strong on Ru, and can change which is lowest.", "r²SCAN+rVV10 can choose the wrong magnetic order, or give one to a crystal that really has none."], "caution": "Some of these results are doubtful; see the notes after them.", "values": {"sites": {"Tl1": {"Vzz_1e21_V_per_m2": 6.87, "asymmetry": 0.35}, "Tl2": {"Vzz_1e21_V_per_m2": -4.46, "asymmetry": 0.97}, "Ru": {"Vzz_1e21_V_per_m2": 15.5, "asymmetry": 0.79, "isotope": "101Ru", "quadrupole_coupling_size_MHz": 173, "highest_NQR_line_MHz": 47.3}, "Br1": {"Vzz_1e21_V_per_m2": 28.4, "asymmetry": 0.1, "Vzz_axis": "towards a neighbouring Ru", "isotope": "79Br", "quadrupole_coupling_size_MHz": 212, "highest_NQR_line_MHz": 106}, "Br2": {"Vzz_1e21_V_per_m2": 31.8, "asymmetry": 0.28, "Vzz_axis": "towards a neighbouring Ru", "isotope": "79Br", "quadrupole_coupling_size_MHz": 238, "highest_NQR_line_MHz": 120}, "Br3": {"Vzz_1e21_V_per_m2": 28.2, "asymmetry": 0.37, "Vzz_axis": "towards a neighbouring Ru", "isotope": "79Br", "quadrupole_coupling_size_MHz": 211, "highest_NQR_line_MHz": 108}}}, "structure": {"cell": {"a": 6.986, "b": 8.283, "c": 12.472, "beta": 120.7}, "sites": [["Tl", "2a", 0, 0, 0], ["Tl", "4e", 0.2028, 0.0952, 0.7568], ["Ru", "2d", 0.5, 0, 0.5], ["Br", "4e", 0.1544, 0.1453, 0.461], ["Br", "4e", 0.2989, 0.7326, 0.4383], ["Br", "4e", 0.401, 0.0444, 0.2777]], "relaxed_in": "r²SCAN+rVV10", "starting_structure": "a calculated one from the Alexandria database"}, "ground_state": {"method": "r²SCAN+rVV10", "program": "dft", "energy_above_hull_meV_per_atom": 42, "magnetic_order": "ferromagnetic", "kind_of_order_is_decided_in_this_method": false}, "notes_on_the_results": {"notes": ["By Löwdin's projections, Br1's p orbital along the axis of Vzz holds 1.61 electrons, and the two across it 1.84 each on average; Br2's p orbital along the axis of Vzz holds 1.59 electrons, and the two across it 1.86 each on average; Br3's p orbital along the axis of Vzz holds 1.61 electrons, and the two across it 1.84 each on average. These counts move charge from anions to cations, so they compare only between sites with like neighbours, and to about 0.03 electron. In our tests such counts followed large changes of a gradient, but not always those of about 10%.", "Where the asymmetry is near 1, Vzz's sign and axis say little.", "The remaining notes are on the crystal's structure and ground state.", "The magnetic order is undecided, since the lowest states are too close to rank with confidence.", "The gap depends on the order: in r²SCAN+rVV10 and on the same k-points, another state, with opposed spins and no net moment, has a gap that is 0.06 eV wider."]}, "run_times": {"this_property": ["r²SCAN+rVV10 single point with electric field gradients (20 atoms, 72 k-points, spin-polarised): 2.2 min on 16 vCPUs (Intel Xeon).", "r²SCAN+rVV10 single point (20 atoms, 72 k-points, spin-polarised): 3.5 min on 16 vCPUs (Intel Xeon).", "Together these used 91 vCPU-minutes."]}}